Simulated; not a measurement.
{"material": "Ni(001) on LiAlO₂(100) (γ-LiAlO₂ structure)", "family": "metal films on oxides and halides", "design": {"metal": "Ni(001)", "substrate": "LiAlO2(100)"}, "interface": "Ni(001) on LiAlO₂(100) (γ-LiAlO₂ structure)", "metal_structure": "fcc", "model": "A clean film on a clean face, at 0 K. It is strained to a common cell with at least six of its atoms to a layer, and never to a smaller one or a multiple of that, even where the two lattices match, so it usually meets the face at many different sites. The work of adhesion is the work to part them, or twice the metal's surface energy if that is less. The contact angle follows from it by the Young–Dupré equation.", "method": "r²SCAN+rVV10 with PAW, in the DFT code. The learned potential PET-MAD searched for the face's reconstruction and the film's placing, and DFT relaxed the lowest that it found, with the ceramic's lower half held and the film's outer layers rigid. There is no dipole correction. The search had left different reconstructions on the slab's top and its underside, and the film was laid on each. The first is the top's, and the second is the underside's, copied to the top. The work is counted from the more stable interface, which is the second, to the lower of the two bare slabs and of the two free films. The structures, the distances and the work before the sides relax are that interface's. The ceramic's surface energy is that of a slab with the lower of those two reconstructions on both sides, by r²SCAN+rVV10, with its own PAW datasets and a smooth cutoff centred on 540 eV. The metal's surface energy is for the film's own strain, by r²SCAN+rVV10, with its own PAW datasets and a smooth cutoff centred on 480 eV. The crystal was strained in the plane as the film is, and its planes' spacing was relaxed. A slab of eight such planes, with one cell in the plane and so no room to reconstruct, was relaxed, and counted from that crystal. With no strain that method gives 2.90 J/m², against 2.91 at 450 eV in the DFT code. Each material's crystal and the ceramic's surface energy were calculated once beforehand, and aren't among this design's timed runs. The crystals are from the DFT code.", "check_against_measurements": {"summary": "The work of adhesion was compared with published wetting, mostly read at second hand (Harding 1970, Ogino 1973, Li 1992, Gladkikh 2015, and others). Nearly all is of liquid drops, whose works were divided by 0.78, the median ratio of the liquids' measured tensions to the calculated surface energies. On 46 pairs, changes were 0.73 J/m² off, against 0.84 for predicting none, but changes of substrate alone were no better than predicting none, and Fe, Co and Ni on silica came out about 1 J/m² too low. So the least change is supported only for a change of metal. A single contact angle, fitted to all pairs, does better, at 0.60. Pairs that reacted in the laboratory were left out, though some are allowed here, such as Ti on MgO. The angle was not scored, and the height and the barrier are unchecked. Three pairs that were found later, on Y₂O₃ and BaTiO₃, were missed by 0.4 to 0.6 J/m², and leave those figures nearly as they are. Only 16 of the listed crystals were compared, so the rest are unchecked, as are films of Sb, Bi and compounds.", "properties": {"work of adhesion": {"bar": "missed, with an error in a change of 0.73 J/m² where at most 0.45 was allowed, and 73% of signs right where 80% were needed", "least_change_taken_as_resolved": "0.8 J/m²"}}, "failed": {"a work of adhesion's change between two substrates": "an error in a change of 0.68 J/m², against a bar of 0.45 and 0.60 for predicting no change"}}, "warnings": ["The pair was screened for reactions by a potential with no spin, which can miss this metal's."], "caution": "Some of these results are doubtful; see the notes after them.", "work_of_adhesion_J_per_m2": 1.35, "work_to_part_J_per_m2": 1.35, "work_to_part_before_sides_relax_J_per_m2": 2.51, "work_to_part_by_PET_MAD_J_per_m2": null, "given_back_as_sides_relax_J_per_m2": {"film": 0.13, "ceramic": 1.03}, "contact_angle_degrees": 122, "metal_surface_energy_J_per_m2": 2.85, "ceramic_surface_energy_mean_of_both_faces_J_per_m2": 1.15, "first_layer_above_highest_ceramic_atom_angstrom": 1.81, "first_layer_to_nearest_ceramic_atom": {"Ni–O": {"least_angstrom": 1.91, "mean_angstrom": 2.55, "film_atoms": 10, "film_atoms_near_the_least": 5, "near_means_within_angstrom": 0.35}, "Ni–Al": {"least_angstrom": 2.38, "mean_angstrom": 2.87, "film_atoms": 10, "film_atoms_near_the_least": 4, "near_means_within_angstrom": 0.35}, "Ni–Li": {"least_angstrom": 2.68, "mean_angstrom": 3.01, "film_atoms": 10, "film_atoms_near_the_least": 7, "near_means_within_angstrom": 0.35}}, "in_the_top_angstrom_of_a_cell_of_the_bare_face": "4 O, 2 Li and 2 Al, for the reconstruction under the film", "area_angstrom2": 64.1, "film_principal_strains": [0.0491, 0.0172], "angle_as_laid_between_film_shortest_in_plane_bond_and_face_shortest_repeat_degrees": 0.0, "k_mesh": [5, 2, 1], "electron_barrier_with_HSE06_edges_eV": 2.73, "ceramic_HSE06_gap_on_its_mesh_eV": 6.6, "barrier_range_over_the_middle_atoms_eV": 0.59, "barrier_definition": "The bulk's HSE06 conduction edge, lined up on the electrostatic potential at the slab's middle atoms, less the slab's r²SCAN+rVV10 Fermi level. The range is the span of those atoms' line-ups. That span is between single sites of a thin, relaxed slab, and isn't the mean's error. In 173 test designs the innermost atoms alone moved the mean by at most about 0.25 eV.", "crystals": ["LiAlO₂ is indexed in P41212, with a = 5.143 Å, c = 6.233 Å, as DFT relaxed it. It started from the Crystallography Open Database's entry 4002659, which PET-MAD relaxed first."], "structure_relaxed_by_PET_MAD": {"cell_angstrom": [[5.143, 0.0, 0.0], [0.0, 12.466, 0.0], [0.0, 0.0, 26.387]], "elements": ["O", "O", "Al", "Al", "Li", "Li", "O", "O", "O", "O", "Li", "Li", "Al", "Al", "O", "O", "O", "O", "Al", "Al", "Li", "Li", "O", "O", "O", "O", "Li", "Li", "Al", "Al", "O", "O", "O", "O", "Al", "Al", "Li", "Li", "O", "O", "O", "O", "Li", "Li", "Al", "Al", "O", "O", "O", "O", "Al", "Al", "Li", "Li", "O", "O", "O", "O", "Li", "Li", "Al", "Al", "O", "O", "Ni", "Ni", "Ni", "Ni", "Ni", "Ni", "Ni", "Ni", "Ni", "Ni", "Ni", "Ni", "Ni", "Ni", "Ni", "Ni", "Ni", "Ni", "Ni", "Ni", "Ni", "Ni", "Ni", "Ni", "Ni", "Ni", "Ni", "Ni", "Ni", "Ni", "Ni", "Ni", "Ni", "Ni", "Ni", "Ni", "Ni", "Ni", "Ni", "Ni"], "positions_angstrom": [[3.556, 4.711, 5.5], [3.556, 10.944, 5.5], [1.791, 1.472, 5.856], [1.791, 7.705, 5.856], [1.772, 4.626, 5.553], [1.772, 10.859, 5.553], [3.462, 1.396, 5.662], [3.462, 7.628, 5.662], [0.86, 0.061, 5.994], [0.86, 6.294, 5.994], [4.214, 3.12, 5.992], [4.214, 9.353, 5.992], [4.23, 12.344, 6.153], [4.23, 6.111, 6.153], [1.057, 2.955, 6.252], [1.057, 9.188, 6.252], [4.117, 6.112, 7.959], [4.117, 12.345, 7.959], [0.855, 3.137, 8.02], [0.855, 9.37, 8.02], [0.889, 12.423, 8.099], [0.889, 6.19, 8.099], [4.273, 3.225, 8.186], [4.273, 9.458, 8.186], [1.718, 4.545, 8.563], [1.718, 10.778, 8.563], [3.53, 1.558, 8.671], [3.53, 7.791, 8.671], [3.472, 4.675, 8.729], [3.472, 10.908, 8.729], [1.504, 1.688, 8.777], [1.504, 7.921, 8.777], [3.636, 4.779, 10.488], [3.631, 11.048, 10.485], [1.68, 1.561, 10.554], [1.679, 7.789, 10.541], [1.646, 4.662, 10.651], [1.636, 10.908, 10.616], [3.431, 1.444, 10.716], [3.429, 7.66, 10.712], [0.86, 0.134, 11.158], [0.858, 6.352, 11.11], [4.21, 3.118, 11.25], [4.204, 9.363, 11.194], [4.248, 0.002, 11.288], [4.254, 6.215, 11.265], [1.085, 2.952, 11.465], [1.075, 9.22, 11.361], [4.065, 6.081, 13.009], [4.036, 12.356, 13.039], [0.892, 3.097, 13.234], [0.873, 9.317, 13.129], [0.893, 0.022, 13.275], [0.883, 6.266, 13.228], [4.266, 3.228, 13.348], [4.259, 9.505, 13.201], [1.708, 4.605, 13.729], [1.712, 10.768, 13.726], [3.396, 1.548, 13.732], [3.401, 7.795, 13.553], [3.477, 4.712, 13.933], [3.484, 10.932, 13.908], [1.54, 1.714, 14.149], [1.549, 7.89, 13.866], [4.267, 17.86, 16.052], [4.278, 15.391, 15.911], [4.269, 12.799, 15.974], [4.272, 10.371, 16.062], [4.28, 20.335, 16.051], [6.832, 17.752, 15.756], [6.865, 15.288, 15.853], [6.852, 12.913, 15.818], [6.825, 10.461, 15.746], [6.827, 20.317, 15.738], [5.63, 19.088, 17.508], [5.595, 16.578, 17.52], [5.56, 14.104, 17.521], [5.611, 11.624, 17.525], [5.631, 9.117, 17.507], [2.92, 19.091, 17.498], [2.954, 16.574, 17.513], [3.005, 14.102, 17.522], [2.938, 11.626, 17.518], [2.926, 9.114, 17.498], [4.281, 17.842, 19.154], [4.281, 15.349, 19.154], [4.281, 12.856, 19.154], [4.281, 10.362, 19.154], [4.281, 20.335, 19.154], [6.852, 17.842, 19.154], [6.852, 15.349, 19.154], [6.852, 12.856, 19.154], [6.852, 10.362, 19.154], [6.852, 20.335, 19.154], [5.566, 19.088, 20.887], [5.566, 16.595, 20.887], [5.566, 14.102, 20.887], [5.566, 11.609, 20.887], [5.566, 9.116, 20.887], [2.995, 19.088, 20.887], [2.995, 16.595, 20.887], [2.995, 14.102, 20.887], [2.995, 11.609, 20.887], [2.995, 9.116, 20.887]]}, "structure_relaxed_by_DFT": {"cell_angstrom": [[5.143, 0.0, 0.0], [0.0, 12.466, 0.0], [0.0, 0.0, 26.387]], "elements": ["O", "O", "Al", "Al", "Li", "Li", "O", "O", "O", "O", "Li", "Li", "Al", "Al", "O", "O", "O", "O", "Al", "Al", "Li", "Li", "O", "O", "O", "O", "Li", "Li", "Al", "Al", "O", "O", "O", "O", "Al", "Al", "Li", "Li", "O", "O", "O", "O", "Li", "Li", "Al", "Al", "O", "O", "O", "O", "Al", "Al", "Li", "Li", "O", "O", "O", "O", "Li", "Li", "Al", "Al", "O", "O", "Ni", "Ni", "Ni", "Ni", "Ni", "Ni", "Ni", "Ni", "Ni", "Ni", "Ni", "Ni", "Ni", "Ni", "Ni", "Ni", "Ni", "Ni", "Ni", "Ni", "Ni", "Ni", "Ni", "Ni", "Ni", "Ni", "Ni", "Ni", "Ni", "Ni", "Ni", "Ni", "Ni", "Ni", "Ni", "Ni", "Ni", "Ni", "Ni", "Ni"], "positions_angstrom": [[3.556, 4.711, 5.5], [3.556, 10.944, 5.5], [1.791, 1.472, 5.856], [1.791, 7.705, 5.856], [1.772, 4.626, 5.553], [1.772, 10.859, 5.553], [3.462, 1.396, 5.662], [3.462, 7.628, 5.662], [0.86, 0.061, 5.994], [0.86, 6.294, 5.994], [4.214, 3.12, 5.992], [4.214, 9.353, 5.992], [4.23, 12.344, 6.153], [4.23, 6.111, 6.153], [1.057, 2.955, 6.252], [1.057, 9.188, 6.252], [4.117, 6.112, 7.959], [4.117, 12.345, 7.959], [0.855, 3.137, 8.02], [0.855, 9.37, 8.02], [0.889, 12.423, 8.099], [0.889, 6.19, 8.099], [4.273, 3.225, 8.186], [4.273, 9.458, 8.186], [1.718, 4.545, 8.563], [1.718, 10.778, 8.563], [3.53, 1.558, 8.671], [3.53, 7.791, 8.671], [3.472, 4.675, 8.729], [3.472, 10.908, 8.729], [1.504, 1.688, 8.777], [1.504, 7.921, 8.777], [3.631, 4.773, 10.487], [3.627, 11.046, 10.485], [1.68, 1.56, 10.551], [1.68, 7.783, 10.538], [1.642, 4.659, 10.63], [1.634, 10.909, 10.607], [3.43, 1.44, 10.716], [3.43, 7.651, 10.704], [0.86, 0.133, 11.156], [0.861, 6.343, 11.105], [4.203, 3.117, 11.253], [4.206, 9.36, 11.184], [4.246, -0.003, 11.291], [4.255, 6.207, 11.261], [1.09, 2.963, 11.442], [1.078, 9.226, 11.33], [4.068, 6.069, 13.0], [4.046, 12.349, 13.042], [0.895, 3.084, 13.205], [0.884, 9.313, 13.096], [0.914, 0.014, 13.242], [0.906, 6.25, 13.209], [4.275, 3.225, 13.326], [4.272, 9.495, 13.165], [1.721, 4.564, 13.776], [1.723, 10.754, 13.714], [3.398, 1.548, 13.714], [3.402, 7.791, 13.525], [3.499, 4.706, 13.942], [3.496, 10.907, 13.892], [1.539, 1.702, 14.106], [1.555, 7.888, 13.825], [4.243, 17.862, 16.091], [4.24, 15.405, 15.944], [4.238, 12.8, 15.99], [4.245, 10.38, 16.091], [4.254, 20.337, 16.061], [6.836, 17.812, 15.796], [6.861, 15.314, 15.83], [6.841, 12.903, 15.816], [6.834, 10.454, 15.761], [6.823, 20.308, 15.731], [5.614, 19.1, 17.539], [5.594, 16.58, 17.543], [5.551, 14.11, 17.524], [5.606, 11.635, 17.551], [5.616, 9.122, 17.521], [2.907, 19.104, 17.543], [2.944, 16.572, 17.551], [2.986, 14.112, 17.54], [2.927, 11.641, 17.556], [2.905, 9.116, 17.527], [4.267, 17.849, 19.228], [4.267, 15.356, 19.228], [4.267, 12.863, 19.228], [4.267, 10.37, 19.228], [4.267, 20.342, 19.228], [6.838, 17.849, 19.228], [6.838, 15.356, 19.228], [6.838, 12.863, 19.228], [6.838, 10.37, 19.228], [6.838, 20.342, 19.228], [5.552, 19.096, 20.961], [5.552, 16.603, 20.961], [5.552, 14.109, 20.961], [5.552, 11.616, 20.961], [5.552, 9.123, 20.961], [2.981, 19.096, 20.961], [2.981, 16.603, 20.961], [2.981, 14.109, 20.961], [2.981, 11.616, 20.961], [2.981, 9.123, 20.961]]}, "notes_on_the_results": {"warnings": ["The ceramic's top, from which the height is taken, is at its highest O, and 0.38 Å above the bare face's. Of the atoms in its outer 1 Å, 3 of 8 O have risen by 0.14 to 0.38 Å, 3 of 4 Al have risen by 0.12 to 0.58 Å and 1 of 4 Li has sunk by 0.18 Å. The rest have kept their heights within 0.1 Å.", "The film lies on a reconstruction that, when bare, is 0.44 J/m² above the other. The work to part assumes that the face has time to rebuild as it's bared, and would be 1.79 J/m² if it hadn't. A film that is laid cold may stay on the lower reconstruction, where it takes 1.04 J/m² to part.", "The face's reconstructions come from short searches, so the film or the bare face may prefer yet another.", "To fit the cell, the film's area is enlarged by over 5%. The metal's surface energy is that strained film's. The comparison with measurements used unstrained ones, so it doesn't test this one.", "The work to part, the contact angle and any cap on the work of adhesion are the strained film's too. A thick film or a drop would shed the strain, and its values would need a less strained cell."], "why_null": "work_to_part_by_PET_MAD_J_per_m2 wasn't calculated for the slabs that give the work to part."}, "run_times": ["search of a film's placings with PET-MAD (104 atoms): 171 s on 16 vCPUs (Intel Xeon).", "r²SCAN+rVV10 relaxation of a slab (104 atoms): 461 s on 60 vCPUs (Intel Xeon).", "r²SCAN+rVV10 relaxation of a slab, 4 runs (40 to 64 atoms): 91 to 787 s each on 16 vCPUs (AMD EPYC, Intel Xeon).", "r²SCAN+rVV10 single point of a bare slab, 2 runs (64 atoms): 40 to 48 s each on 16 vCPUs (Intel Xeon).", "r²SCAN+rVV10 single point of a bare film, with spin, in the DFT code, 2 runs (40 atoms): 569 to 1,597 s each on 16 vCPUs (Intel Xeon).", "r²SCAN+rVV10 single point of a joined cell, with spin, in the DFT code, 2 runs (104 atoms): 367 to 541 s each on 16 vCPUs (Intel Xeon).", "r²SCAN+rVV10 single point of a crystal (16 atoms): 6 s on 16 vCPUs (Intel Xeon).", "HSE06 single point of a crystal (16 atoms): 14 s on 16 vCPUs (Intel Xeon).", "search of a film's placings with PET-MAD (104 atoms): 53 s on 16 vCPUs (Intel Xeon).", "r²SCAN+rVV10 relaxation of a joined cell, with spin, in the DFT code (104 atoms): 983 s on 16 vCPUs (Intel Xeon).", "r²SCAN+rVV10 relaxation of a bare slab, 2 runs (64 atoms): 135 to 187 s each on 16 vCPUs (Intel Xeon).", "r²SCAN+rVV10 relaxation of a bare film, with spin, in the DFT code, 2 runs (40 atoms): 734 to 932 s each on 16 vCPUs (AMD EPYC).", "r²SCAN+rVV10 relaxation of a metal's crystal and slab, 2 runs (8 atoms): 32 to 53 s each on 16 vCPUs (AMD EPYC)."]}